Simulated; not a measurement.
{"formula": "Ca2ZnN2", "space_group": "I4/mmm", "property": "point defect", "of": {"defect": "O on N's site"}, "method": {"name": "HSE06 supercell at one k-point, with the atoms held where r²SCAN left them after a search in PBEsol, and corrected for its size", "program": "VASP 6.6.1, with our DFT code for the band gap and the permittivities, and pydefect 0.10.1 for the correction", "known_error": "Twenty donors' levels were 0.13 eV from measured ones on average, but the eight deeper than 0.1 eV were 0.3 off and the worst 1.2."}, "notes": ["Charges from +1 to −1 were calculated, in a supercell of 60 atoms whose images lie 10.1 Å apart. There, at one mean-value k-point, away from Γ, VASP relaxed ten defect structures with PBEsol, and then, with r²SCAN, the best at each charge that the defect held. A relaxation stops, often at its first step in the second functional, once it is predicted to gain under 4 meV more in the first or 8 meV in the second, and that gain is counted. One that runs out of steps may have up to 50 meV left. The size correction (after Kumagai and Oba) uses a static permittivity of 14.0 to 14.1 by axis.", "Only the nearest neighbours are listed, so longer bonds may be left out."], "caution": "Some of these results are doubtful; see the notes after them.", "structure": {"cell": {"a": 3.571, "c": 12.503}, "sites": [["Ca", "4e", 0, 0, 0.3369], ["Zn", "2a", 0, 0, 0], ["N", "4e", 0, 0, 0.1456]], "relaxed_in": "r²SCAN", "starting_structure": "a measured one from the Crystallography Open Database"}, "values": {"host_band_gap_eV": 1.65, "stable_charges": null, "transition_levels": [{"charges": "+1/-1", "above_valence_band_eV": null, "below_conduction_band_eV": null}]}, "ground_state": {"method": "r²SCAN", "program": "our DFT code", "energy_above_hull_meV_per_atom": 0, "magnetic_order": "none"}, "notes_on_the_results": {"notes": ["VASP then ran HSE06 on two of the defect's structures and on the perfect cell, with the atoms held. Those are the states that were stable in r²SCAN or might become so, and the hybrid hasn't tested any other charge. The valence-band top is the perfect cell's highest level, moved by r²SCAN's step from its k-point to the true top, and the gap of 1.6 eV is HSE06's by our DFT code.", "The study in r²SCAN has these doubts. At a charge of −1, but for the move of the conduction-band bottom to HSE06's, electrons are bound hardly more deeply than in the perfect crystal, if at all, and may lie on the host. So that charge isn't counted. Whether a charge more negative than 0 is stable isn't known, since that turns on an energy that this method can't give. The hybrid ran only on its structures, so a level beside a charge of −1 isn't settled here either.", "As the Fermi level rises through the gap, the defect's charge seems to go from +1 to −1. (+1/−1) isn't settled: at a charge of 0, the search for a trapped electron found only one that has at most a quarter of its orbital on any one atom, and whose depth this method can't give. Such a carrier can still be a small polaron that one atom shares with its neighbours. By r²SCAN or r²SCAN+rVV10, with the self-interaction taken out, most that we examined had over two thirds of their orbital on seven atoms. Whatever that state's energy, the charges +1 and −1 cross 1.55 eV above the valence-band top and 0.10 eV below the conduction-band bottom, so the donor level is at least that deep. The charge of −1 may not be stable at all, since the state at a charge of 0 may lie lower.", "Counting from the valence-band top, the study from r²SCAN's energies, in the same gap, has (+1/−1) unsettled at 1.51 eV. Not all of that study's levels are settled.", "At a charge of +1, it has 1 Zn at 1.83 Å and 5 Ca at 2.38 to 2.60 Å, where N had 1 Zn at 1.82 Å and 5 Ca at 2.39 to 2.53 Å. At a charge of −1, it has 1 Zn at 2.02 Å and 5 Ca at 2.30 to 2.63 Å, where N had 1 Zn at 1.82 Å and 5 Ca at 2.39 to 2.53 Å.", "The remaining notes are on the crystal's structure and ground state.", "At its size, the gap in r²SCAN is typically 20 to 40% too narrow, by our tests, and can be under half the real one."]}, "run_times": {"this_property": ["Our DFT code, r²SCAN single point (5 atoms, 147 k-points): 5 s on 4 vCPUs (AMD EPYC).", "Our DFT code, HSE06 single point with band energies (5 atoms, 243 k-points, bands at 4 k-points): 34 s on 16 vCPUs (AMD EPYC).", "Our DFT code, r²SCAN single point with band energies (5 atoms, 243 k-points, bands at 4 k-points): 5 s on 4 vCPUs (AMD EPYC).", "Our DFT code, r²SCAN DFPT Γ-point phonons, permittivity and Born charges with their ground state (5 atoms, 288 k-points, further k-points of its own for the field's response): 30 s on 4 vCPUs (Intel Xeon 6975P-C).", "pydefect, finite-size charge corrections, 15 runs: 2 to 4 s each on 4 vCPUs, summing to 36 s.", "Its runs, timed or not, include those on the perfect crystal, and the semilocal search for the defect's structures."]}}